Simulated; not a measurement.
{"formula": "CuSbSe2", "space_group": "Pnma", "property": "point defect", "of": {"defect": "Cu on Sb's site"}, "method": {"name": "DD-RSH-CAM supercell at one k-point, with the atoms held where r²SCAN+rVV10 left them after a search in PBEsol, and corrected for its size", "program": "VASP 6.6.1, with our DFT code for the band gap and the permittivities, and pydefect 0.10.1 for the correction", "known_error": "This sort of defect wasn't checked systematically, but donors' levels deeper than 0.1 eV were 0.4 eV from measured ones on average, and anion vacancies' 0.2 eV."}, "notes": ["Charges from 0 to −4 were calculated, in a supercell of 64 atoms whose images lie 10.2 Å apart. There, at one mean-value k-point, away from Γ, VASP relaxed 16 defect structures with PBEsol, and then, with r²SCAN+rVV10, the best at each charge that the defect held. A relaxation stops, often at its first step in the second functional, once it is predicted to gain under 4 meV more in the first or 8 meV in the second, and that gain is counted. One that runs out of steps may have up to 50 meV left. The size correction (after Kumagai and Oba) uses a static permittivity of 16 to 55 by axis.", "Where Cu has a partly filled d or f shell, its levels are less sure, since its structures and spins come from semilocal functionals, and a hybrid too can misplace such a shell.", "Only the nearest neighbours are listed, so longer bonds may be left out.", "The remaining notes are on the crystal's structure and ground state.", "r²SCAN+rVV10 puts Cu's and Ag's filled d levels too high, so such a compound's gap is typically 0.6 to 1.1 eV too narrow, and can close."], "caution": "Some of these results are doubtful; see the notes after them.", "values": {"host_band_gap_eV": 1.31, "stable_charges": null, "transition_levels": [{"charges": "0/-1", "above_valence_band_eV": null, "below_conduction_band_eV": null}, {"charges": "-1/-2", "above_valence_band_eV": null, "below_conduction_band_eV": null}, {"charges": "-2/-4", "above_valence_band_eV": null, "below_conduction_band_eV": null}]}, "structure": {"cell": {"a": 6.347, "b": 3.969, "c": 14.923}, "sites": [["Cu", "4c", 0.2462, 0.25, 0.1716], ["Sb", "4c", 0.2749, 0.25, 0.9404], ["Se", "4c", 0.1213, 0.25, 0.3236], ["Se", "4c", 0.3756, 0.25, 0.5972]], "relaxed_in": "r²SCAN+rVV10", "starting_structure": "a calculated one from the Materials Project"}, "ground_state": {"method": "r²SCAN+rVV10", "program": "our DFT code", "energy_above_hull_meV_per_atom": 0, "magnetic_order": "none"}, "notes_on_the_results": {"notes": ["VASP then ran DD-RSH-CAM on four of the defect's structures and on the perfect cell, with the atoms held. Those are the states that were stable in r²SCAN or might become so, with any other spin that lay lowest in PBEsol but that neither of the two could hold, and the hybrid hasn't tested any other charge. The valence-band top is the perfect cell's highest level, moved by r²SCAN's step from its k-point to the true top, and the gap of 1.3 eV is DD-RSH-CAM's by our DFT code. These values leave out spin–orbit coupling, which narrows the ground state's gap by 0.04 eV. DD-RSH-CAM's share of exact exchange falls from 100% at short range to 6% at long range, which is the inverse of the crystal's electronic permittivity, and is half way between at 0.4 Å. In our tests DD-RSH-CAM gives Cu₂O its measured gap, but makes those of CuCl, CuBr and CuI 0.5 to 0.8 eV too wide.", "A carrier is widely spread in the hybrid. In so small a cell its exchange with itself and the size correction then make its level too deep, so that isn't settled. In our tests such acceptors came out 0.15 to 0.35 eV deeper than measured.", "As the Fermi level rises through the gap, the defect's charge seems to go from 0 to −1, then −2, then −4. (0/−1) isn't settled: at a charge of 0, a further hole may well be held like the one before it, but this method can't show by how much. (−1/−2) isn't settled, and came out 0.27 eV above the valence-band top and 1.04 eV below the conduction-band bottom. (−2/−4) isn't settled: at a charge of −3, no state was found that holds its hole, but with a calculated band mass of 1.2 free-electron masses that would be bound too tightly for a hydrogen-like model. Whatever that state's energy, the charges −2 and −4 cross 0.86 eV above the valence-band top and 0.45 eV below the conduction-band bottom. The charge of −2 may not be stable at all, since the state at a charge of −3 may lie lower. It isn't known whether the defect can turn positive.", "Counting from the valence-band top, the study from r²SCAN+rVV10's energies, in HSE06's gap of 1.2 eV, has (0/−1) not settled; (−1/−2) at 0.17 eV; (−2/−4) unsettled at 0.81 eV. That puts (−1/−2) 1.04 eV below HSE06's conduction-band bottom.", "At a charge of −2, it has 3 Se at 2.30 to 2.34 Å, where Sb had 3 Se at 2.60 to 2.72 Å, and lies 1.1 Å off the site. At a charge of −1, with one unpaired electron and 37% of the atoms' spin on one Cu and six Se, it has 3 Se at 2.31 to 2.34 Å, where Sb had 3 Se at 2.60 to 2.72 Å, and lies 1.1 Å off the site. At a charge of −4, it has 3 Se at 2.33 Å, where Sb had 3 Se at 2.60 to 2.72 Å, and lies 1.1 Å off the site.", "In DD-RSH-CAM some of the charge is in a band at a charge of 0, so that state is left out.", "At a charge of −2, DD-RSH-CAM leaves a force of 0.9 eV/Å, net of any in the perfect cell, on an atom, so that state might gain up to some tenths of an eV by relaxing. At a charge of −1 a carrier has a wide orbital, which in so small a cell gains up to 0.11 eV too much by exchange with itself, so it may be bound that much less.", "These further numbers aren't settled. A state at a charge of 0 isn't counted, since some of the charge is in a band. If it is counted, then by DD-RSH-CAM's own states, at 0, −1, −2 and −4, (0/−1) lies 0.08 eV above the valence-band top. The energy of so spread a hole depends on the cell. At its one k-point, the perfect crystal's highest filled level lies 0.10 eV below the valence-band top, and the hole gains up to 0.11 eV by exchange with itself."]}, "run_times": {"this_property": ["Our DFT code, r²SCAN DFPT permittivity and Born charges with their ground state (16 atoms, 72 k-points, 200-point k-mesh for the density and further k-points of its own for the field's response): 4.7 min on 16 vCPUs (AMD EPYC).", "Our DFT code, RPA@r²SCAN dielectric matrix at one q-point with its ground state (16 atoms, 4 k-points, 1,568 empty bands, 150 eV screening cutoff): 78 s on 16 vCPUs (AMD EPYC).", "Our DFT code, DD-RSH-CAM single point (16 atoms, 64 k-points): 4.2 min on 32 vCPUs (AMD EPYC).", "Our DFT code, DD-RSH-CAM's screened stand-in single point with band energies (16 atoms, 64 k-points, bands at 3 k-points): 4.0 min on 32 vCPUs (AMD EPYC).", "Our DFT code, r²SCAN single point, 2 runs (16 atoms): 11 s (24 k-points) and 31 s (112 k-points) on 4 vCPUs (AMD EPYC).", "Our DFT code, r²SCAN single point with band energies, 3 runs (16 atoms, 72 k-points): from 9 s (bands at 32 k-points) to 17 s (bands at 95 k-points) on 16 vCPUs (AMD EPYC), summing to 36 s.", "Our DFT code, r²SCAN single point with band energies, 2 runs (16 atoms): 22 s (72 k-points, bands at 6 k-points) and 24 s (64 k-points, bands at 4 k-points) on 4 vCPUs (AMD EPYC).", "Our DFT code, HSE06 single point with band energies (16 atoms, 64 k-points, bands at 3 k-points): 3.3 min on 32 vCPUs (AMD EPYC).", "Our DFT code, HSE06 single point (16 atoms, 64 k-points): 2.2 min on 32 vCPUs (AMD EPYC).", "Our DFT code, r²SCAN DFPT Γ-point phonons, permittivity and Born charges with their ground state (16 atoms, 72 k-points, 200-point k-mesh for the density and further k-points of its own for the field's response): 6.0 min on 16 vCPUs (AMD EPYC).", "pydefect, finite-size charge corrections, 19 runs: 2 to 3 s each on 4 vCPUs (AMD EPYC), summing to 56 s.", "Its runs, timed or not, include those on the perfect crystal, and the semilocal search for the defect's structures."]}}